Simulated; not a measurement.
{"series": "Selective deposition: Ta(NMe₂)₅ [pentakis(dimethylamido)tantalum] on each surface", "what_changes": "the surface", "about": "These values are gathered from the members' own records, and the series may have further members that aren't given here. A pair of members is compared in the methods that have both. The methods disagree on it if two put it in opposite orders, each by more than any stated margin, and it's otherwise too close to tell if one is within that margin. Signs are counted likewise. A percentage is null where the mean size is within the margin. Agreement between methods doesn't show that they're right.", "quantities": [{"quantity": "the whole molecule's adsorption energy, in eV", "methods_and_checks": ["Plane-wave PAW DFT on slabs in the DFT code. Learned potentials proposed the structures, r²SCAN+rVV10 converged them, and any other method is a single point on those. Energies have no zero-point terms. The fastest of the searched reactions is taken for each member, by transition-state theory at 250 °C and 10 Pa, so its sort can change along the series. No rate can exceed the gas's collisions with a site. A star marks what is bound to the surface, and an amorphous face is one small patch, whose sites may not be typical. A product can fall back until its by-product leaves, or until a further step uses it up, which is assumed to take a second. An H atom that splits off an arriving molecule on a metal is assumed not to return. This method's transition states missed our check against measurements: r²SCAN+rVV10 put 18 of 19, mostly of small molecules on silicon and metals, lower against the gas than experiments do, and was off by 0.38 eV on average (76% of their mean size, or 3.7 decades in a rate at 250 °C), and rev-vdW-DF2 by 0.30 eV (59%). A second check judged r²SCAN+rVV10's mean errors by pass marks that we fixed beforehand. Its measurements are mostly of small molecules, and its desorptions mostly of weakly bound ones, near 200 K. The 55 free-energy barriers to desorption from metals were 22% off, mostly too high, which passes, but is no better than guessing one value for all (rev-vdW-DF2 was 30% off, mostly too low, and misses). Without Au and Ag r²SCAN+rVV10's error is 32%, which would miss. The 31 on bare oxides and graphite were 18% off, which passes (rev-vdW-DF2 was 29% off, and misses). The 20 prefactors of desorption were 1.5 decades off, mostly too high, which only just passes, but is no better than guessing one value for all. The 16 free-energy barriers to a first reaction on metals were 26% off, mostly too low, which misses (rev-vdW-DF2 was 26% off, mostly too low, and misses). The 14 free-energy barriers to a layer's decomposition on metals were 51% off, mostly too high, which misses, and is no better than guessing one value for all (rev-vdW-DF2 was 50% off, and misses). The worst was four times too high, in a perfect layer that left its fragments no free site, and 3 more layers gave no value. The 10 chances that a precursor reacts at a collision were 4.2 decades off, too high in 8, which misses, and is no better than guessing one value for all (rev-vdW-DF2 was 4.0 decades off, too high in 8, and misses). About half of those references are our estimates from the dose that saturates a face, whereas the calculation is for its best site. The 12 chances that H₂ or CH₄ reacts at a collision with a metal were 1.6 decades off, too high in 12, which passes (rev-vdW-DF2 was 1.0 decades off, too high in 10, and passes). The 43 full layers' densities were 27% off, which misses. On metals the outcome was right for 42 of 43 molecules that react on heating, and 18 of 27 that leave whole, which misses. Another 5 of its slowest cases hadn't ended. No rate was checked for a precursor of Mo, Ru or Hf, on a native oxide, or for any precursor on a layer. These are calculated steps on ideal slabs, and no forecast of whether or where a film grows, even where the methods agree. A rule that we built on such steps called 22 of 50 published cases of selective deposition rightly (44%), where always saying “no selectivity” gets 25."], "members": [{"member": "Cu₂O(100) with 5.6 bridging OH per nm² (a model of copper's native oxide)", "r²SCAN+rVV10": -1.23, "rev-vdW-DF2": -0.85, "optB88-vdW": -1.22, "HSE06-D3(BJ)": -1.31}, {"member": "a disordered RuO₂ layer on Ru(0001), with 3.8 OH per nm² (a model of ruthenium's native oxide)", "r²SCAN+rVV10": -2.51, "rev-vdW-DF2": -2.03, "optB88-vdW": -2.47}, {"member": "amorphous Al₂O₃ with 7.2 OH per nm²", "note": "The bound molecule comes within 2.7 Å of its periodic image, so its energy includes that contact. The face has rearranged under the bound molecule, in that 1 of its Al–O bonds parted. The binding includes that, and no barrier to it was searched for.", "r²SCAN+rVV10": -1.66, "rev-vdW-DF2": -1.31, "optB88-vdW": -1.79, "HSE06-D3(BJ)": -1.68, "ωB97M-V": -1.86}, {"member": "amorphous SiO₂ with 4.1 OH per nm²", "r²SCAN+rVV10": -1.24, "rev-vdW-DF2": -1.12, "optB88-vdW": -1.49, "HSE06-D3(BJ)": -1.28, "ωB97M-V": -1.2}, {"member": "amorphous Si₃N₄ with 4.3 NH₂ and 4.3 NH per nm²", "r²SCAN+rVV10": -1.04, "rev-vdW-DF2": -0.88, "optB88-vdW": -1.27, "HSE06-D3(BJ)": -1.15, "ωB97M-V": -1.2}, {"member": "bare Co(0001)", "note": "The bound molecule comes within 2.8 Å of its periodic image, so its energy includes that contact.", "r²SCAN+rVV10": -1.41, "rev-vdW-DF2": -1.18, "optB88-vdW": -1.48}, {"member": "bare Cu(111)", "note": "The bound molecule comes within 2.6 Å of its periodic image, so its energy includes that contact.", "r²SCAN+rVV10": -1.32, "rev-vdW-DF2": -1.03, "optB88-vdW": -1.34}, {"member": "bare Mo(110)", "note": "The bound molecule has a bond far longer than in the gas (Ta–N, by 23%), so it's only loosely called whole.", "r²SCAN+rVV10": -2.59, "rev-vdW-DF2": -2.11, "optB88-vdW": -2.02}, {"member": "bare Ru(0001)", "r²SCAN+rVV10": -2.4, "rev-vdW-DF2": -1.68, "optB88-vdW": -1.6}, {"member": "bare TiN(100)", "note": "The bound molecule comes within 2.3 Å of its periodic image, so its energy includes that contact.", "r²SCAN+rVV10": -1.99, "optB88-vdW": -1.79}, {"member": "bare W(110)", "note": "The bound molecule has a bond far longer than in the gas (Ta–N, by 24%), so it's only loosely called whole.", "r²SCAN+rVV10": -2.64, "rev-vdW-DF2": -2.05, "optB88-vdW": -1.92}, {"member": "bare cubic TaN(100), distorted", "note": "The face has rearranged under the bound molecule, in that 2 of its Ta–N bonds parted. The binding includes that, and no barrier to it was searched for. The bound molecule has a bond far longer than in the gas (Ta–N, by 21%), so it's only loosely called whole. Our TaN(100) has only three planes, which may be too few. ", "r²SCAN+rVV10": -3.36, "rev-vdW-DF2": -2.42, "optB88-vdW": -2.8}, {"member": "methylated amorphous SiO₂ (a model of SiOCH), with 2.8 Si–CH₃ and 1.4 OH per nm²", "r²SCAN+rVV10": -0.96, "rev-vdW-DF2": -0.87, "optB88-vdW": -1.21, "HSE06-D3(BJ)": -1.04, "ωB97M-V": -0.99}]}, {"quantity": "the energy of the fastest reaction's top, from the reactants, in eV", "methods_and_checks": ["Plane-wave PAW DFT on slabs in the DFT code. Learned potentials proposed the structures, r²SCAN+rVV10 converged them, and any other method is a single point on those. Energies have no zero-point terms. The fastest of the searched reactions is taken for each member, by transition-state theory at 250 °C and 10 Pa, so its sort can change along the series. No rate can exceed the gas's collisions with a site. A star marks what is bound to the surface, and an amorphous face is one small patch, whose sites may not be typical. A product can fall back until its by-product leaves, or until a further step uses it up, which is assumed to take a second. An H atom that splits off an arriving molecule on a metal is assumed not to return. This method's transition states missed our check against measurements: r²SCAN+rVV10 put 18 of 19, mostly of small molecules on silicon and metals, lower against the gas than experiments do, and was off by 0.38 eV on average (76% of their mean size, or 3.7 decades in a rate at 250 °C), and rev-vdW-DF2 by 0.30 eV (59%). A second check judged r²SCAN+rVV10's mean errors by pass marks that we fixed beforehand. Its measurements are mostly of small molecules, and its desorptions mostly of weakly bound ones, near 200 K. The 55 free-energy barriers to desorption from metals were 22% off, mostly too high, which passes, but is no better than guessing one value for all (rev-vdW-DF2 was 30% off, mostly too low, and misses). Without Au and Ag r²SCAN+rVV10's error is 32%, which would miss. The 31 on bare oxides and graphite were 18% off, which passes (rev-vdW-DF2 was 29% off, and misses). The 20 prefactors of desorption were 1.5 decades off, mostly too high, which only just passes, but is no better than guessing one value for all. The 16 free-energy barriers to a first reaction on metals were 26% off, mostly too low, which misses (rev-vdW-DF2 was 26% off, mostly too low, and misses). The 14 free-energy barriers to a layer's decomposition on metals were 51% off, mostly too high, which misses, and is no better than guessing one value for all (rev-vdW-DF2 was 50% off, and misses). The worst was four times too high, in a perfect layer that left its fragments no free site, and 3 more layers gave no value. The 10 chances that a precursor reacts at a collision were 4.2 decades off, too high in 8, which misses, and is no better than guessing one value for all (rev-vdW-DF2 was 4.0 decades off, too high in 8, and misses). About half of those references are our estimates from the dose that saturates a face, whereas the calculation is for its best site. The 12 chances that H₂ or CH₄ reacts at a collision with a metal were 1.6 decades off, too high in 12, which passes (rev-vdW-DF2 was 1.0 decades off, too high in 10, and passes). The 43 full layers' densities were 27% off, which misses. On metals the outcome was right for 42 of 43 molecules that react on heating, and 18 of 27 that leave whole, which misses. Another 5 of its slowest cases hadn't ended. No rate was checked for a precursor of Mo, Ru or Hf, on a native oxide, or for any precursor on a layer. These are calculated steps on ideal slabs, and no forecast of whether or where a film grows, even where the methods agree. A rule that we built on such steps called 22 of 50 published cases of selective deposition rightly (44%), where always saying “no selectivity” gets 25."], "members": [{"member": "Cu₂O(100) with 5.6 bridging OH per nm² (a model of copper's native oxide)", "note": "O–H* + Ta(NMe₂)₅ → O–Ta(NMe₂)₄* + HNMe₂.", "r²SCAN+rVV10": -0.97, "rev-vdW-DF2": -0.5, "optB88-vdW": -0.87, "HSE06-D3(BJ)": -0.95}, {"member": "a disordered RuO₂ layer on Ru(0001), with 3.8 OH per nm² (a model of ruthenium's native oxide)", "note": "O–H* + Ta(NMe₂)₅ → O–Ta(NMe₂)₄* + HNMe₂.", "r²SCAN+rVV10": -2.47, "rev-vdW-DF2": -1.98, "optB88-vdW": -2.42}, {"member": "amorphous Al₂O₃ with 7.2 OH per nm²", "note": "O–H* + Ta(NMe₂)₅ → O–Ta(NMe₂)₄* + HNMe₂. The bound molecule comes within 2.7 Å of its periodic image, so its energy includes that contact. The face has rearranged under the bound molecule, in that 1 of its Al–O bonds parted. The binding includes that, and no barrier to it was searched for.", "r²SCAN+rVV10": -1.25, "rev-vdW-DF2": -1.03, "optB88-vdW": -1.42, "HSE06-D3(BJ)": -1.37, "ωB97M-V": -1.29}, {"member": "amorphous SiO₂ with 4.1 OH per nm²", "note": "O–H* + Ta(NMe₂)₅ → O–Ta(NMe₂)₄* + HNMe₂. Another proposed path, which might be lower, came to nothing in DFT.", "r²SCAN+rVV10": -1.22, "rev-vdW-DF2": -1.09, "HSE06-D3(BJ)": -1.24, "ωB97M-V": -1.15}, {"member": "amorphous Si₃N₄ with 4.3 NH₂ and 4.3 NH per nm²", "note": "N–H* + Ta(NMe₂)₅ → N–Ta(NMe₂)₄* + HNMe₂.", "r²SCAN+rVV10": -0.4, "rev-vdW-DF2": -0.23, "optB88-vdW": -0.62, "HSE06-D3(BJ)": -0.52, "ωB97M-V": -0.49}, {"member": "bare Co(0001)", "note": "Ta(NMe₂)₅ → C₁₀H₂₉N₅Ta* + H*, by C–H scission. The bound molecule comes within 2.8 Å of its periodic image, so its energy includes that contact.", "r²SCAN+rVV10": -1.06, "rev-vdW-DF2": -0.76, "optB88-vdW": -1.01}, {"member": "bare Cu(111)", "note": "Ta(NMe₂)₅ → C₁₀H₂₉N₅Ta* + H*, by C–H scission. The bound molecule comes within 2.6 Å of its periodic image, so its energy includes that contact.", "r²SCAN+rVV10": -0.65, "optB88-vdW": -0.59}, {"member": "bare Mo(110)", "note": "Ta(NMe₂)₅ → TaC₈H₂₃N₄* + C₂H₆N* + H*, in which further bonds part too. Another proposed path, which might be lower, came to nothing in DFT. Bonds other than its own changed too, and the energies include that. The bound molecule has a bond far longer than in the gas (Ta–N, by 23%), so it's only loosely called whole.", "r²SCAN+rVV10": -2.29, "rev-vdW-DF2": -1.84, "optB88-vdW": -1.65}, {"member": "bare Ru(0001)", "note": "Ta(NMe₂)₅ → C₁₀H₂₉N₅Ta* + H*, by C–H scission.", "r²SCAN+rVV10": -2.14, "optB88-vdW": -1.31}, {"member": "bare TiN(100)", "note": "Ta(NMe₂)₅ → Ta(NMe₂)₄* + NMe₂*. Its top is a saddle that a separate search of ours found, and wasn't converged again here. The bound molecule comes within 2.3 Å of its periodic image, so its energy includes that contact.", "r²SCAN+rVV10": -1.17, "rev-vdW-DF2": -0.54, "optB88-vdW": -0.92}, {"member": "bare W(110)", "note": "Ta(NMe₂)₅ → Ta(NMe₂)₄* + NMe₂*. The bound molecule has a bond far longer than in the gas (Ta–N, by 24%), so it's only loosely called whole.", "r²SCAN+rVV10": -2.55, "rev-vdW-DF2": -2.04, "optB88-vdW": -1.95}, {"member": "bare cubic TaN(100), distorted", "note": "Ta(NMe₂)₅ → Ta(NMe₂)₄* + NMe₂*. One of its bonds parts where no saddle was located, so its saddle is that of another stage. The face has rearranged under the bound molecule, in that 2 of its Ta–N bonds parted. The binding includes that, and no barrier to it was searched for. The bound molecule has a bond far longer than in the gas (Ta–N, by 21%), so it's only loosely called whole. Our TaN(100) has only three planes, which may be too few. ", "r²SCAN+rVV10": -2.73, "rev-vdW-DF2": -2.01, "optB88-vdW": -2.34}, {"member": "methylated amorphous SiO₂ (a model of SiOCH), with 2.8 Si–CH₃ and 1.4 OH per nm²", "note": "O–H* + Ta(NMe₂)₅ → O–Ta(NMe₂)₄* + HNMe₂.", "r²SCAN+rVV10": -0.88, "rev-vdW-DF2": -0.8, "optB88-vdW": -1.16, "HSE06-D3(BJ)": -0.97, "ωB97M-V": -0.85}]}, {"quantity": "the fastest reaction's barrier from the bound molecule, in eV"}, {"quantity": "the fastest reaction's effective free-energy barrier G at 250 °C and 10 Pa, in eV, such that its rate for a site is (kT/h) exp(−G/kT)"}]}